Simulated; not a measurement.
{"formula": "SnP4O11", "space_group": "Cmce", "property": "band gap", "method": {"name": "HSE06, without phonons or spin–orbit coupling, but for the values that name the coupling", "program": "dft", "known_error": "In our tests on crystals other than halides to which it gave 4 to 6 eV, HSE06 missed 14 measured band gaps by 0.4 eV on average, nearly always too narrow, and 28 edges of absorption by as much, either way."}, "notes": ["The change that spin–orbit coupling makes to the gap is from HSE06 made self-consistent with it.", "Coordinates of k are in the reciprocal axes of the conventional cell."], "values": {"band_gap_eV": 5.83, "gap_type": "direct", "valence_top_at": "zone-boundary point k = (1, 0, 0)", "conduction_bottom_at": "zone-boundary point k = (1, 0, 0)", "least_direct_gap_eV": 5.83, "band_gap_with_spin_orbit_eV": 5.8, "least_direct_gap_with_spin_orbit_eV": 5.8}, "structure": {"cell": {"a": 13.176, "b": 12.466, "c": 12.106}, "sites": [["Sn", "8f", 0, 0.2175, 0.0155], ["P", "8d", 0.2041, 0, 0], ["P", "8f", 0, 0.0601, 0.2708], ["P", "16g", 0.1642, 0.0837, 0.6718], ["O", "8e", 0.25, 0.3689, 0.25], ["O", "8f", 0, 0.0887, 0.3881], ["O", "8f", 0, 0.139, 0.1794], ["O", "16g", 0.095, 0.0215, 0.7555], ["O", "16g", 0.1159, 0.1703, 0.6101], ["O", "16g", 0.1524, 0.1046, 0.9951], ["O", "16g", 0.2157, 0.0074, 0.3967]], "relaxed_in": "r²SCAN", "starting_structure": "a calculated one from the Materials Project"}, "ground_state": {"method": "r²SCAN", "program": "dft", "energy_above_hull_meV_per_atom": 25, "band_gap_eV": 5.03, "band_gap_with_spin_orbit_eV": 5.0, "magnetic_order": "none"}, "notes_on_the_results": {"notes": ["The remaining notes are on the crystal's structure and ground state.", "The crystal's relaxation began in space group P2_1/c with 64 atoms in the primitive cell, and ended within 0.03 Å of the higher symmetry of space group Cmce."]}, "run_times": {"this_property": ["HSE06 single point with band energies (64 atoms, 8 k-points, bands at 4 k-points): 50 s on 32 vCPUs (AMD EPYC).", "HSE06 single point (64 atoms, 4 k-points): 23 s on 32 vCPUs (AMD EPYC).", "HSE06+SOC single point (64 atoms, 4 k-points): 1.7 min on 32 vCPUs (AMD EPYC).", "Together these used 92 vCPU-minutes."]}}